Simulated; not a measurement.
{"formula": "FePdCu", "space_group": "P2_1/m", "property": "magnetic ground state among collinear orders", "method": {"name": "r²SCAN", "program": "dft", "known_error": "On metals of V to Ni other than oxides and halides in our tests, it told rightly whether a magnet has a net moment or is an antiferromagnet in 82 of 96, made strong magnets' net moments 14% too large on average, and gave moments to 13 of 22 that have no magnetic order. Its competing phases and elements may have used any of our builds. Put on one zero, their energies agreed within 0.13 meV per atom in nine of ten, but about one magnetic run in fifty ended in another state."}, "notes": ["The moments are spins alone, and a site's is that within a sphere whose radius is about 0.4 of its atom's shortest bond.", "Moments that are too large can reverse the polarisation's sign, as they do in iron.", "r²SCAN puts the magnetic metals Cr, Fe and Co too low in energy beside many of their compounds, so one that has been made can seem unstable, most of all where that element is among its competing phases.", "In our tests r²SCAN made most magnetic metals' net moments too large, a few by over half. A weak moment can be several times too large, and even a large one may not be real."], "caution": "Some of these results are doubtful; see the notes after them.", "values": {"magnetic_order": "ferromagnetic", "kind_of_order_is_decided_in_this_method": true, "net_moment_μB_per_formula_unit": 3.3, "magnetisation_T": 0.99, "site_moments_μB": {"Fe": 3.19, "Pd": 0.24, "Cu": 0.05}, "spin_polarisation_at_fermi_level_percent": -36, "list_of_orders": [{"order": "parallel spins", "energy_meV_per_magnetic_atom": 0}, {"order": "spins opposed in none of the Fe–Fe pairs at 2.66 Å, none at 3.73 Å and half at 4.46 Å", "energy_meV_per_magnetic_atom": 65}, {"order": "spins opposed in none of the Fe–Fe pairs at 2.66 Å, all at 3.73 Å and none at 4.46 Å", "energy_meV_per_magnetic_atom": 130}, {"order": "spins opposed in none of the Fe–Fe pairs at 2.66 Å, none at 3.73 Å and all at 4.46 Å", "energy_meV_per_magnetic_atom": 139}, {"order": "spins opposed in all of the Fe–Fe pairs at 2.66 Å, none at 3.73 Å and all at 4.46 Å", "energy_meV_per_magnetic_atom": 216}]}, "structure": {"cell": {"a": 4.498, "b": 4.309, "c": 4.593, "beta": 118.96}, "sites": [["Fe", "2e", 0.0165, 0.25, 0.1762], ["Pd", "2e", 0.6879, 0.25, 0.5045], ["Cu", "2e", 0.3534, 0.25, 0.8513]], "relaxed_in": "r²SCAN", "starting_structure": "a calculated one from the Alexandria database"}, "ground_state": {"method": "r²SCAN", "program": "dft", "energy_above_hull_meV_per_atom": 77}, "notes_on_the_results": {"notes": ["By their coarse meshes of k-points, the list's energies can be several meV off.", "The polarisation is averaged over about 0.1 eV, and is negative since it favours the minority spin.", "This is the lowest state found from 14 collinear starts. The list's distances and energies, per Fe, are from rougher runs with fewer k-points, on the structure relaxed from parallel spins. With the two compared states relaxed and with the full k-points, the best other state of short period (spins opposed in half of the pairs at 2.66 Å, half at 3.73 Å and half at 4.46 Å) lies 118 meV per Fe higher. An order that turns over less often, as with two layers up and two down, or unevenly, as with one spin in four, lies closer to parallel spins, at +65 meV per Fe in the rougher runs, but isn't counted as the best other state. The list leaves out further states, from +152 up."]}}